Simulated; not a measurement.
{"formula": "LaCo2B6", "space_group": "Immm", "property": "relaxed structure and formation energy", "method": {"name": "r²SCAN", "program": "dft", "known_error": "On alloys and other crystals with few anions or none in our tests, it missed measured formation enthalpies by 0.05 eV per atom and volumes by 1.5% on average. Its competing phases and elements may have used any of our builds. Put on one zero, their energies agreed within 0.13 meV per atom in nine of ten, but about one magnetic run in fifty ended in another state."}, "notes": ["A learned potential took the relaxation's first steps, and DFT finished it. No distortion of lower symmetry was looked for, except any that an order of spins or orbitals brings, so the crystal may be unstable against one.", "The hull is built from a list of measured and predicted phases of these elements, in the same method. Most of those were relaxed by a learned potential and then loosely by DFT, which in a few left the potential's cell as it was.", "In our tests the cohesive energies of 22 transition metals missed by 0.4 eV per atom on average, and a compound carries its elements' errors in proportion.", "The states at the Fermi level are averaged over about 0.1 eV.", "A label such as B1 counts that element's sites, in the structure's order.", "The formation energy is relative to double hcp La, ferromagnetic fcc Co (lower in r²SCAN than its usual form) and α-rhombohedral B.", "Our list of phases has no other structure of this formula, so none was compared.", "r²SCAN puts the magnetic metals Cr, Fe and Co too low in energy beside many of their compounds, so one that has been made can seem unstable, most of all where that element is among its competing phases. In our tests, the formation energies of CoSb, Co₂P, Zr₂Co, HfCo₂, FeGe, FeSi and Cr₃Si lay about 0.1 to 0.2 eV per atom above measured ones, but those of Pt's alloys with Cr or Fe (CrPt₃, FePt, FePt₃ and Fe₃Pt) lay about as far below."], "structure": {"cell": {"a": 3.166, "b": 6.365, "c": 8.263}, "sites": [["La", "2a", 0, 0, 0], ["Co", "4j", 0.5, 0, 0.3387], ["B", "4h", 0, 0.1378, 0.5], ["B", "8l", 0, 0.2307, 0.3035]], "relaxed_in": "r²SCAN", "before_relaxation": {"source": "a calculated one from the Alexandria database", "space_group": "Immm", "cell": {"a": 3.184, "b": 6.364, "c": 8.282}, "sites": [["La", "2a", 0, 0, 0], ["Co", "4j", 0.5, 0, 0.3386], ["B", "4h", 0, 0.138, 0.5], ["B", "8l", 0, 0.231, 0.3034]]}}, "values": {"formation_energy_eV_per_atom": -0.4, "energy_above_hull_meV_per_atom": 113, "cohesive_energy_eV_per_atom": 6.01, "band_gap_eV": 0.0, "states_at_fermi_level_per_eV_per_atom": 0.3, "unenhanced_sommerfeld_coefficient_mJ_per_K2_per_mol_of_atoms": 0.7, "density_g_per_cm3": 6.41, "volume_Å3_per_atom": 9.25, "magnetic_order": "none", "dimensions_of_bonding": 3, "is_polar": false, "nearest_neighbours_Å": {"B–B": 1.73, "Co–B": 2.08, "La–B": 2.8}, "neighbours": {"La": "16 B (4 at 2.80, 8 at 2.84 and 4 at 2.91 Å), 2 La at 3.17 Å and 4 Co at 3.22 Å", "Co": "10 B (2 at 2.08, 4 at 2.18 and 4 at 2.25 Å), 1 Co at 2.66 Å and 2 La at 3.22 Å [2 more Co at 3.17 Å]", "B1": "3 B (2 at 1.73 and 1 at 1.75 Å), 4 Co at 2.25 Å and 2 La at 2.80 Å", "B2": "3 B (1 at 1.73 and 2 at 1.83 Å), 3 Co (1 at 2.08 and 2 at 2.18 Å) and 3 La (2 at 2.84 and 1 at 2.91 Å)"}, "lowest_mixture_of_other_formulas": [{"formula": "La2CoB10", "space_group": "Pbam", "share_of_atoms": 0.688, "formation_energy_eV_per_atom": -0.621, "structure_is_from": "Alexandria"}, {"formula": "CoB", "space_group": "Pnma", "share_of_atoms": 0.212, "formation_energy_eV_per_atom": -0.287, "structure_is_from": "the Materials Project"}, {"formula": "LaCo12B6", "space_group": "R-3m", "share_of_atoms": 0.101, "formation_energy_eV_per_atom": -0.244, "structure_is_from": "the Materials Project"}], "energy_above_that_mixture_meV_per_atom": 113}, "notes_on_the_results": {"notes": ["No lower state came from starting with parallel or opposed spins."]}, "run_times": {"relaxation_and_ground_state": ["The learned potential PET-OMat, first guess at the structure, which DFT may not use (9 atoms): 12 s on 4 vCPUs (AMD EPYC).", "r²SCAN single point, 8 runs (9 atoms): from 6 s (576 k-points, light settings) to 20 s (432 k-points, spin-polarised, light settings) on 4 vCPUs (Intel Xeon), summing to 92 s.", "r²SCAN single point, 4 runs (18 atoms, spin-polarised, light settings): from 9 s to 11 s (both of those: 216 k-points) on 16 vCPUs, summing to 40 s.", "r²SCAN relaxation (9 atoms, 540 k-points, 6 steps): 9 s on 16 vCPUs (Intel Xeon).", "r²SCAN single point with band energies (9 atoms, 640 k-points, bands at 485 k-points): 8 s on 16 vCPUs (Intel Xeon).", "Together these used 22 vCPU-minutes."]}}